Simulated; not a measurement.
{"formula": "ErRh3Si2", "space_group": "Imma", "property": "relaxed structure and formation energy", "method": {"name": "r²SCAN", "program": "our DFT code", "known_error": "On compounds of trivalent lanthanides with 4f in the core in our tests, it missed measured volumes by 1.5% and five formation enthalpies by 0.1 eV per atom on average. Its competing phases and elements may have used one too. Put on one zero, their energies agreed within 0.13 meV per atom in nine of ten, but about one magnetic run in fifty ended in another state."}, "notes": ["A learned potential took the relaxation's first steps, and DFT finished it. No distortion of lower symmetry was looked for, except any that an order of spins or orbitals brings, so the crystal may be unstable against one.", "The hull is built from a list of measured and predicted phases of these elements, in the same method. Most of those were relaxed by a learned potential and then loosely by DFT, which in a few left the potential's cell as it was.", "The states at the Fermi level are averaged over about 0.1 eV.", "A label such as Rh1 counts that element's sites, in the structure's order.", "The formation energy is relative to hcp Er (taken without spin, though weak 5d moments would lower it by about 20 meV per atom), fcc Rh and diamond Si.", "Er is calculated as trivalent, with its 4f electrons held in the core, so their moment and levels are left out. Its PAW file is pslibrary's, regenerated with an added f projector that was set by agreement with VASP.", "Holding 4f in the core leaves false steps in formation energy from one lanthanide to the next. The energy above the hull mostly cancels these steps. A frozen 4f shell overstates the lanthanides' contraction. In our r²SCAN tests against measured cells, insulators' volumes were typically 2% too large with Pr or Nd and 1 to 2% too small with Dy to Tm, against 0.5% too large with Y, La or Lu."], "caution": "Some of these results are doubtful; see the notes after them.", "values": {"formation_energy_eV_per_atom": -1.137, "energy_above_hull_meV_per_atom": 0, "band_gap_eV": 0.0, "states_at_fermi_level_per_eV_per_atom": 0.15, "unenhanced_sommerfeld_coefficient_mJ_per_K2_per_mol_of_atoms": 0.36, "density_g_per_cm3": 9.47, "volume_Å3_per_atom": 15.55, "magnetic_order_without_4f_moments": "none", "dimensions_of_bonding": 3, "is_polar": false, "nearest_neighbours_Å": {"Rh–Si": 2.39, "Er–Rh": 3.03}, "neighbours": {"Er": "12 Rh (6 at 3.03 to 3.05 and 6 at 3.51 to 3.54 Å), 6 Si (2 at 3.17, 2 at 3.18 and 2 at 3.24 Å) and 2 Er at 3.60 Å", "Rh1": "4 Si at 2.44 Å, 4 Rh at 2.76 Å and 4 Er (2 at 3.05 and 2 at 3.51 Å)", "Rh2": "4 Si (2 at 2.39 and 2 at 2.42 Å), 5 Rh (2 at 2.76, 2 at 2.80 and 1 at 3.05 Å) and 4 Er (2 at 3.03 and 2 at 3.54 Å)", "Si": "6 Rh (2 at 2.39, 2 at 2.42 and 2 at 2.44 Å), 1 Si at 2.59 Å and 3 Er (1 at 3.17, 1 at 3.18 and 1 at 3.24 Å)"}, "lowest_mixture_of_other_formulas": [{"formula": "ErRh4Si2", "space_group": "Pnma", "share_of_atoms": 0.583, "formation_energy_eV_per_atom": -1.038, "structure_is_from": "OQMD"}, {"formula": "ErRh2Si2", "space_group": "I4/mmm", "share_of_atoms": 0.417, "formation_energy_eV_per_atom": -1.195, "structure_is_from": "the Materials Project"}], "energy_above_that_mixture_meV_per_atom": -33}, "structure": {"cell": {"a": 7.124, "b": 9.522, "c": 5.503}, "sites": [["Er", "4e", 0, 0.25, 0.7006], ["Rh", "4c", 0.25, 0.25, 0.25], ["Rh", "8f", 0.2861, 0, 0], ["Si", "8h", 0, 0.078, 0.193]], "relaxed_in": "r²SCAN", "before_relaxation": {"source": "a calculated one from the Materials Project", "space_group": "Imma", "cell": {"a": 7.124, "b": 9.531, "c": 5.508}, "sites": [["Er", "4e", 0, 0.25, 0.7007], ["Rh", "4c", 0.25, 0.25, 0.25], ["Rh", "8f", 0.2863, 0, 0], ["Si", "8h", 0, 0.0782, 0.1928]]}}, "notes_on_the_results": {"notes": ["Learned potentials relaxed some other structures of this formula and put them higher, and DFT didn't calculate them, so one may still be lower. The nearest is in space group P6/mmm, and is estimated to lie about 50 meV per atom higher.", "The relaxed crystal is itself among the listed phases, one from the Materials Project, and the Materials Project or the COD lists a sample in its space group.", "No lower state came from starting with parallel spins.", "It has no gap, as the valence and conduction bands overlap, by at least 0.61 eV."]}, "run_times": {"relaxation_and_ground_state": ["The learned potential PET-OMat, first guess at the structure, which DFT may not use (12 atoms): 9 s on 4 vCPUs (AMD EPYC).", "Our DFT code, r²SCAN single point, 4 runs (12 atoms): from 12 s (192 k-points, light settings) to 19 s (192 k-points, spin-polarised, light settings) on 4 vCPUs (AMD EPYC), summing to 65 s.", "Our DFT code, r²SCAN single point (12 atoms, 576 k-points): 10 s on 16 vCPUs (AMD EPYC).", "Our DFT code, r²SCAN relaxation (12 atoms, 192 k-points, 5 steps): 10 s on 16 vCPUs (AMD EPYC).", "Our DFT code, r²SCAN single point with band energies, 2 runs (12 atoms, 240 k-points): 12 s (bands at 188 k-points) and 21 s (bands at 658 k-points) on 16 vCPUs (AMD EPYC).", "Our DFT code, r²SCAN single point with band energies, 2 runs (12 atoms, 240 k-points): 12 s (bands at 25 k-points) and 20 s (bands at 42 k-points) on 4 vCPUs (AMD EPYC).", "Together these used 21 vCPU-minutes."]}}